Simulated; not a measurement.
{"formula": "RbBiMnTe3", "space_group": "P2_1/m", "property": "refractive index and optical absorption", "method": {"name": "r²SCAN+rVV10 by independent particles, moved to HSE06's gap, without excitons, local fields, phonons or spin–orbit coupling", "program": "dft", "known_error": "In our test on PbTe, whose gap spin–orbit coupling nearly closes, this method falsely made it a solar cell of 28% efficiency."}, "notes": ["In a magnet one shift for all transitions is crude, and those within an ion's own shell, which colour many such crystals, are missing. If p, d or f levels of Bi and Te form a band edge, spin–orbit coupling mixes them, which can brighten a weak or forbidden transition, though not one that parity forbids, and can shrink the spread between polarisations.", "The onsets share the error of HSE06's gap. In our tests on 44 magnetic insulators of 3d metals, HSE06 missed the measured gap, mostly an edge of absorption, by 0.7 eV on average, and was usually too wide.", "The remaining notes are on the crystal's structure and ground state.", "Without spin–orbit coupling, the gap in r²SCAN+rVV10 of a compound of Pb, Bi or Po can be far wider than the real one, as it is in PbTe and Bi₂Te₃.", "With spin–orbit coupling a gap in r²SCAN+rVV10 is usually too narrow, so it needn't be nearer the real one than the gap without.", "r²SCAN+rVV10 can choose the wrong magnetic order, or give one to a crystal that really has none."], "caution": "Some of these results are doubtful; see the notes after them.", "structure": {"cell": {"a": 9.983, "b": 4.484, "c": 10.403, "beta": 107.25}, "sites": [["Rb", "2e", 0.2006, 0.25, 0.2405], ["Bi", "2e", 0.6687, 0.25, 0.1286], ["Mn", "2e", 0.0776, 0.25, 0.601], ["Te", "2e", 0.1118, 0.25, 0.8703], ["Te", "2e", 0.539, 0.25, 0.8313], ["Te", "2e", 0.7981, 0.25, 0.4693]], "relaxed_in": "r²SCAN+rVV10", "starting_structure": "a calculated one from the Alexandria database"}, "values": {"refractive_index_at_long_wavelengths": 2.91, "electronic_permittivity": 8.46, "refractive_index_at_589_nm": 3.55, "refractive_index_at_589_nm_by_polarisation": {"at 24° from c": 3.06, "at 42° from a": 3.66, "along b": 3.87}, "birefringence_at_long_wavelengths": 0.352, "birefringence_at_589_nm": 0.814, "abbe_number": null, "onset_of_direct_absorption_at_1_per_μm_eV": 2.31, "onset_above_band_gap_eV": 0.35, "onset_of_direct_absorption_at_10_per_μm_eV": 2.52, "direct_absorption_at_589_nm_per_μm": 0, "efficiency_of_an_ideal_solar_cell_0.5_μm_thick_by_direct_absorption_percent": 15.5}, "ground_state": {"method": "r²SCAN+rVV10", "program": "dft", "energy_above_hull_meV_per_atom": 10, "magnetic_order": "antiferromagnetic"}, "notes_on_the_results": {"notes": ["Spin–orbit coupling takes much of r²SCAN+rVV10's gap, so this spectrum, which lacks it, may be far from the real one.", "Every transition is moved up by 0.45 eV, which makes the least direct gap 2.11 eV, as in HSE06. The band gap in HSE06 is 1.96 eV, and without phonons nothing is absorbed between the two.", "The transition across r²SCAN+rVV10's least direct gap is weak: its Kane energy 2|p|²/m is 0.60 eV, as a mean over polarisations. The first transition at that point whose mean Kane energy is 1 eV or more lies 0.18 eV higher.", "Some polarisation reaches 1 per μm at 2.13 eV, and at 2.39 eV all of them do, a spread of 0.26 eV. The first polarisation lies along b and the last at 30° from c, 90° apart. In between, the strongest absorption falls back to 0.84 per μm, at 2.26 eV.", "Up to 9 eV, the mean ε₂, smoothed by 0.1 eV, has peaks of 15 at 3.5 eV and 5.0 at 6.9 eV.", "The mean index rises by 0.9539 from 656 to 486 nm, for an Abbe number of 2.7, which doesn't count, since the crystal absorbs at or near those wavelengths.", "Sunlight (AM1.5G) offers 15.5 mA/cm² above the band gap of 1.96 eV, of which a film 500 nm thick on a mirror, with no reflection at its front, absorbs 10.2 by direct transitions. With only the radiative loss of a perfect absorber with that gap, a film's efficiency would be 15.5%.", "Spin–orbit coupling, which is left out, narrows the band gap by an estimated 0.67 eV, and may move the onsets by as much. The absorption at 589 nm could then be much stronger. A solar cell's efficiency could be far from this one.", "The remaining notes are on the crystal's structure and ground state.", "The ground state's band edges weren't searched for again with spin–orbit coupling, so its gap with that may be too wide."]}, "run_times": {"this_property": ["HSE06 single point with band energies (24 atoms, 15 k-points, bands at 8 k-points, spin-polarised): 2.9 min on 32 vCPUs (Intel Xeon).", "PBEsol+U single point (24 atoms, 6 k-points, spin-polarised): 33 s on 4 vCPUs (Intel Xeon).", "HSE06 single point (24 atoms, 15 k-points, spin-polarised): 45 s on 32 vCPUs (Intel Xeon).", "r²SCAN+rVV10 single point with independent-particle optics (24 atoms, 56 k-points, 28-point k-mesh for the optics, 344 bands, k·p interpolation between the k-points, spin-polarised): 1.8 min on 16 vCPUs (AMD EPYC).", "r²SCAN+rVV10 single point with independent-particle optics (24 atoms, 56 k-points, 1 k-point for the optics, 70 empty bands, spin-polarised): 49 s on 16 vCPUs (AMD EPYC).", "Together these used 2.6 vCPU-hours."]}}